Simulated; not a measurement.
{"formula": "BaAgAuGa2", "space_group": "Imm2", "property": "optical response and colour of a metal", "method": {"name": "r²SCAN", "program": "dft", "known_error": "In our tests on 21 metals, its reflectance near 633 nm missed the measured one by 4 percentage points in the median, but by 19 to 28 in copper, TiN and AuAl₂, and in an earlier test by 38 in VN."}, "notes": ["The spectrum is that of independent particles, without local fields or spin–orbit coupling. The free electrons' damping isn't calculated, but taken as 0.1 eV. The transitions between bands are smeared by 0.1 eV, and their lifetimes, which would smooth peaks and dips, are left out.", "A reflectance is a flat surface's at normal incidence, and the colour is that of its mirror reflection in daylight. They and ε are means over polarisations. The film is free-standing and has that mean ε, and the sunlight is AM1.5G. The sphere is far smaller than the wavelength, and a value for a range is a mean over photon energy. The dip is the lowest clear local minimum from 390 to 750 nm, and its place is only rough.", "r²SCAN puts the filled d bands of Ag and Au too high, so any transitions from them begin too low, in a true metal by some tenths of an eV.", "The lowest plasmon is taken as the first energy at which ε₁ rises through zero with an ε₂ under 2, or under 5 if that zero is sharp. The strongest peak of energy loss can lie far higher. Over 8 eV ε₁ often grazes zero, so the plasmon can be many eV wide, and another zero could have counted. Its energy hasn't been tested against measurement."], "values": {"unscreened_plasma_energy_of_free_electrons_eV": 4.4, "least_unscreened_plasma_energy_over_polarisations_eV": 4.19, "polarisation_of_plasmon_and_onset": "along a", "lowest_plasmon_eV": 10.94, "interband_onset_eV": null, "reflectance_percent": {"450 nm": 58, "550 nm": 63, "633 nm": 68, "650 nm": 67}, "permittivity_at_633_nm": {"ε1": -13, "ε2": 23}, "dip_in_reflectance": {"wavelength_nm": 500, "reflectance_percent": 56}, "interband_ε2": {"0.5 eV": 23, "0.75 eV": 29, "1 eV": 33, "1.25 eV": 31, "1.5 eV": 30, "2 eV": 21, "3 eV": 7.1, "5 eV": 5.1}, "plasmonic_quality_−ε1/ε2_at_633_nm": 0.56, "colour_CIELAB": {"L*": 84, "a*": 4, "b*": 5, "C*": 6}, "sunlight_absorbed_by_an_opaque_piece_percent": 38, "daylight_through_a_10_nm_film_percent": 27, "width_of_hyperbolic_range_eV": 0.0, "absorption_of_a_small_sphere_in_water_um2_per_um3": {"400 to 700 nm": 21, "700 to 1350 nm": 4.5}, "mean_interband_ε2_from_800_to_2500_nm": 30}, "structure": {"cell": {"a": 4.65, "b": 4.634, "c": 10.77}, "sites": [["Ba", "2a", 0, 0, 0], ["Ag", "2b", 0, 0.5, 0.2404], ["Au", "2a", 0, 0, 0.3863], ["Ga", "2a", 0, 0, 0.6294], ["Ga", "2b", 0, 0.5, 0.7544]], "relaxed_in": "r²SCAN", "starting_structure": "a calculated one from the Alexandria database"}, "ground_state": {"method": "r²SCAN", "program": "dft", "energy_above_hull_meV_per_atom": 29, "magnetic_order": "none"}, "notes_on_the_results": {"notes": ["The free electrons' plasma energy is 4.40 eV (4.7 along a, 4.3 along b and 4.2 along c). The plasmon is given for light polarised along a, where the crystal conducts best. That polarisation's ε₁ first rises through zero at 1.64 eV, but with an ε₂ of 22 that is too damped to count as a plasmon. The lowest zero that is sharp, or has little loss, is the plasmon at 10.94 eV.", "Up to 8 eV, the mean ε₂ of the transitions between bands has local peaks of 34 at 1.1 eV and 8.3 at 3.8 eV. For light polarised along a, the ε₂ of the transitions between bands is already over 1 at 0.3 eV, the lowest energy that is looked at, so no onset is given. A clear window, in which it stays under 1 just above the plasmon, is looked for only where the plasmon lies under 5 eV.", "At 633 nm, depending on the polarisation, it reflects 65% along a, 72% along b and 68% along c, a contrast of 6 points by the unrounded values.", "The absorption of a small sphere of it in water has no strong, clear peak between 0.5 and 5 eV, but rises to 95 μm² per μm³ by 5 eV. The sphere's plasmon needs ε₁ near −3.5 and a small ε₂.", "From 0.80 eV to 1.54 eV, ε₁ is negative for one polarisation and positive for another, and that is the widest of several such stretches. But to count as hyperbolic it has to be larger in size than ε₂ in both, and no such range is 0.05 eV wide. Within that stretch it comes nearest at 1.40 eV, where ε is −8.8 + 25i along a, 16 + 44i along b and −7.3 + 26i along c."]}, "run_times": {"this_property": ["r²SCAN single point with independent-particle optics (5 atoms, 480 k-points, 240-point k-mesh for the optics, 77 bands, k·p interpolation between the k-points): 52 s on 4 vCPUs (AMD EPYC)."]}}